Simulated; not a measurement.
{"formula": "EuNi5As3", "space_group": "Cmcm", "property": "electric field gradients and quadrupole couplings", "method": {"name": "r²SCAN", "program": "our DFT code", "known_error": "In our tests on 74 crystals, none a known magnet or with a U, 83 quadrupole couplings lay typically 10% from the measured ones, but small ones can be far off, and in four salts with nearly degenerate d orbitals Fe's Mössbauer splittings were mostly 1.6 to 3 times too large."}, "notes": ["The gradients are for atoms at rest. Vzz is the tensor's principal value of largest size. A coupling is the size of eQVzz/h, for the isotope's tabulated quadrupole moment Q (Stone, IAEA, INDC(NDS)-0833, 2021). A site's number counts its element's sites in the structure's order.", "Spin–orbit coupling is left out, which can move the gradients at and beside Eu. In our tests it moved some heavy elements' by next to nothing, and Bi's in Bi₂Se₃ by over half.", "We haven't compared a gradient at Eu with measurement, so the known error doesn't cover it.", "The gradients are those of the magnetic state, whose order, uneven filling of the orbitals or slight distortion can give a site a gradient or an asymmetry that the structure's symmetry forbids. Where it makes a site's atoms differ, the largest is given. An NQR line leaves out the hyperfine field of that order, which would split it.", "The remaining notes are on the crystal's structure and ground state.", "r²SCAN puts Eu's filled 4f levels too high, which narrows the gap of a compound of divalent Eu or closes it, and its volume can be 5% too small.", "r²SCAN can choose the wrong magnetic order in a metal."], "caution": "Some of these results are doubtful; see the notes after them.", "structure": {"cell": {"a": 3.712, "b": 12.093, "c": 11.755}, "sites": [["Eu", "4c", 0, 0.1638, 0.25], ["Ni", "4a", 0, 0, 0], ["Ni", "8f", 0, 0.1933, 0.5668], ["Ni", "8f", 0, 0.4513, 0.1444], ["As", "4c", 0, 0.8853, 0.25], ["As", "8f", 0, 0.3789, 0.543]], "relaxed_in": "r²SCAN", "starting_structure": "a calculated one from the Materials Project"}, "values": {"sites": {"Eu": {"Vzz_1e21_V_per_m2": 1.47, "asymmetry": 0.66, "isotope": "151Eu", "quadrupole_coupling_size_MHz": 32.1, "highest_NQR_line_MHz": 8.97}, "Ni1": {"Vzz_1e21_V_per_m2": -3.3, "asymmetry": 0.58, "isotope": "61Ni", "quadrupole_coupling_size_MHz": 12.9, "highest_NQR_line_MHz": 6.8}, "Ni2": {"Vzz_1e21_V_per_m2": 1.24, "asymmetry": 0.9, "isotope": "61Ni", "quadrupole_coupling_size_MHz": 4.84, "highest_NQR_line_MHz": 2.72}, "Ni3": {"Vzz_1e21_V_per_m2": -0.94, "asymmetry": 0.99, "isotope": "61Ni", "quadrupole_coupling_size_MHz": 3.7, "highest_NQR_line_MHz": 2.13}, "As1": {"Vzz_1e21_V_per_m2": -3.14, "asymmetry": 0.62, "Vzz_axis": "along a", "isotope": "75As", "quadrupole_coupling_size_MHz": 23.6, "highest_NQR_line_MHz": 12.5}, "As2": {"Vzz_1e21_V_per_m2": -1.8, "asymmetry": 0.65, "Vzz_axis": "towards a neighbouring Ni", "isotope": "75As", "quadrupole_coupling_size_MHz": 13.5, "highest_NQR_line_MHz": 7.2}}}, "ground_state": {"method": "r²SCAN", "program": "our DFT code", "energy_above_hull_meV_per_atom": 0, "magnetic_order": "antiferromagnetic", "kind_of_order_is_decided_in_this_method": false}, "notes_on_the_results": {"notes": ["By Löwdin's projections, As1's p orbital along the axis of Vzz holds 1.30 electrons, and the two across it 1.28 each on average; As2's p orbital along the axis of Vzz holds 1.28 electrons, and the two across it 1.30 each on average. These counts move charge from anions to cations, so they compare only between sites with like neighbours, and to about 0.03 electron. In our tests an imbalance of under 0.2 electron followed the gradient poorly.", "The gradient at Ni1, Ni2 and Ni3 is less sure than the known error says. In our repeats of gradients over 0.3 × 10²¹ V/m² that passed our other checks, our DFT code's and VASP's sizes differed by over a quarter at 17 of 48 sites of Ni and 12 of 44 of Ir, against 4% of all others.", "At Eu, Ni1, Ni2 and Ni3, a coarser mesh of k-points may change the gradient by up to a quarter, or by 0.04 × 10²¹ V/m² where it is small.", "Where the asymmetry is near 1, Vzz's sign and axis say little.", "The remaining notes are on the crystal's structure and ground state.", "The magnetic order is undecided, since the lowest states are too close to rank with confidence."]}, "run_times": {"this_property": ["Our DFT code, r²SCAN single point with electric field gradients, 2 runs (36 atoms, spin-polarised): 1.7 min (108 k-points) and 2.8 min (180 k-points) on 16 vCPUs (AMD EPYC).", "Our DFT code, r²SCAN single point (36 atoms, 162 k-points, spin-polarised): 3.8 min on 16 vCPUs (AMD EPYC).", "Together these used 2.2 vCPU-hours."]}}